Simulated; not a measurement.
{"formula": "Rb2CoF6", "space_group": "Fm-3m", "property": "electronic permittivity and Born charges", "method": {"name": "HSE06 perturbation theory, with the ions held, on the structure from r²SCAN+U (U = 2.3 eV on Co), in its magnetic order and averaged over that order's domains", "program": "dft", "known_error": "In our tests of HSE06 on 15 magnetic insulators, beside four in which it gave no value or didn't finish, the electronic permittivity was typically 6% from the measured one, and no crystal's mean error was much over 10%, except in two compounds of Eu, whose values were 20 and 51% too high."}, "notes": ["The indices and the reflectance, at normal incidence, hold well below the gap and above the vibrations, and the polarisability is by Clausius and Mossotti's relation.", "Tensors have x along a and y in the plane of a and b, and a Born tensor is that of the atom at its site's listed position, with a row for each direction of the field.", "The structure's stability wasn't tested in HSE06.", "The remaining notes are on the crystal's structure and ground state.", "In our tests on five chlorides and bromides, the gap in r²SCAN with a U was up to 1.5 eV too narrow. We have tested no fluoride, whose gap may be several eV too narrow.", "r²SCAN+U can choose the wrong magnetic order, or give one to a crystal that really has none.", "With a U, an order of the d orbitals can distort a crystal far more than it really does."], "caution": "The crystal's structure or ground state is in some doubt; see the notes after the results.", "structure": {"cell": {"a": 8.422}, "sites": [["Rb", "8c", 0.25, 0.25, 0.25], ["Co", "4a", 0, 0, 0], ["F", "24e", 0.2125, 0, 0]], "relaxed_in": "r²SCAN+U (U = 2.3 eV on Co)", "starting_structure": "a calculated one from the Materials Project"}, "values": {"electronic_permittivity": 2.19, "refractive_index": 1.48, "principal_refractive_indices": [1.479, 1.479, 1.479], "birefringence": 0.0, "reflectance_below_the_gap": 0.037, "electronic_polarisability_Å3_per_formula_unit": 10.1, "electronic_permittivity_tensor": [[2.19, 0, 0], [0, 2.19, 0], [0, 0, 2.19]], "born_charges_e": [{"site": "Rb", "mean": 1.23}, {"site": "Co", "mean": 2.67}, {"site": "F", "mean": -0.85, "tensor": [[-1.41, 0, 0], [0, -0.58, 0], [0, 0, -0.58]]}]}, "ground_state": {"method": "r²SCAN+U", "program": "dft", "energy_above_hull_meV_per_atom": 0, "magnetic_order": "ferromagnetic", "kind_of_order_is_decided_in_this_method": false}, "notes_on_the_results": {"notes": ["The remaining notes are on the crystal's structure and ground state.", "The crystal's relaxation began in space group I4/mmm with 9 atoms in the primitive cell, and ended within 0.03 Å of the higher symmetry of space group Fm-3m.", "The magnetic order is undecided, since the lowest states are too close to rank with confidence."]}, "run_times": {"this_property": ["HSE06 single point (9 atoms, 3×3×3 k-mesh, spin-polarised): 27 s on 16 vCPUs (AMD EPYC).", "HSE06 DFPT permittivity and Born charges with their ground state (9 atoms, 3×3×3 k-mesh, further k-points of its own for the field's response, spin-polarised): 1.9 min on 16 vCPUs (AMD EPYC).", "Together these used 37 vCPU-minutes."]}}